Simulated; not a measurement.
{"formula": "Y2Cu7", "space_group": "R-3m", "property": "plasma frequency and Fermi velocity", "method": {"name": "r²SCAN", "program": "The DFT code and BoltzTraP2 26.3.1", "known_error": "In our tests on 28 metals, its plasma frequencies missed the measured ones by 13% in the median and were mostly too high, most of all in the magnets Fe and FeSn, at 1.7 and 2.6 times the measured."}, "notes": ["BoltzTraP2 interpolated the bands from 5576 irreducible k-points. The sums over the Fermi surface are at 300 K, without spin–orbit coupling. The plasma frequency is Drude's, unscreened. All electrons are taken to have one mean free path λ, which isn't calculated. Correlations that make electrons heavier are left out."], "structure": {"cell": {"a": 5.056, "c": 37.149}, "sites": [["Y", "6c", 0, 0, 0.3523], ["Y", "6c", 0, 0, 0.4494], ["Cu", "3a", 0, 0, 0], ["Cu", "6c", 0, 0, 0.112], ["Cu", "6c", 0, 0, 0.2216], ["Cu", "9d", 0.5, 0, 0.5], ["Cu", "18h", 0.1661, 0.8339, 0.7241]], "relaxed_in": "r²SCAN", "starting_structure": "a calculated one from the Alexandria database"}, "values": {"plasma_frequency_eV": 3.85, "rms_fermi_velocity_1e5_m_per_s": 3.76, "resistivity_times_mean_free_path_1e-16_ohm_m2": 13.7, "lowest_plasma_frequency_eV": 3.48, "highest_plasma_frequency_eV": 4.51, "resistivity_times_mean_free_path_along_best_axis_1e-16_ohm_m2": 11.2, "resistivity_times_mean_free_path_along_worst_axis_1e-16_ohm_m2": 15.5}, "ground_state": {"method": "r²SCAN", "program": "dft", "energy_above_hull_meV_per_atom": 24, "magnetic_order": "none"}, "notes_on_the_results": {"notes": ["The plasma frequency is 3.48 eV in the ab plane and 4.51 along c, with a root mean square of 3.85. On their own k-mesh, these sums have 0.61 states per eV and atom at the Fermi level.", "The resistivity times λ is 15.5 × 10⁻¹⁶ Ω m² in the ab plane and 11.2 along c, with a harmonic mean of 13.7."]}, "run_times": {"this_property": ["r²SCAN single point with band energies, 26 runs (18 atoms, 200 k-points): from 15 s (bands at 42 k-points) to 76 s (bands at 435 k-points) on 16 vCPUs, summing to 18 min.", "BoltzTraP2, band interpolation and Boltzmann transport, 5 runs (18 atoms, 11 bands): from 3 s (42 irreducible k-points) to 21 s (1,740 irreducible k-points) on 4 vCPUs (AMD EPYC), summing to 36 s.", "BoltzTraP2, band interpolation and Boltzmann transport (18 atoms, 11 bands, 5,576 irreducible k-points): 2.2 min on 32 vCPUs (AMD EPYC).", "Together these used 6.1 vCPU-hours."]}}